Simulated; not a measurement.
{"formula": "Tl3IBr2", "space_group": "Immm", "property": "relaxed structure and formation energy", "method": {"name": "r²SCAN+rVV10", "program": "our DFT code"}, "notes": ["A learned potential took the relaxation's first steps, and DFT finished it. No distortion of lower symmetry was looked for, except any that an order of spins or orbitals brings, so the crystal may be unstable against one.", "The values with spin–orbit coupling rest on a further run, with no atom moved. All the others leave it out. In our tests on six compounds, our DFT code and VASP differed by 0.01 eV per atom on average in the coupling's effect on the formation energy.", "The hull is built from a list of measured and predicted phases of these elements, in the same method. Most of those were relaxed by a learned potential and then loosely by DFT, which in a few left the potential's cell as it was.", "Without spin–orbit coupling, which lowers free atoms of Tl, Pb, Bi and Po, the cohesive energy is too high.", "A label such as Tl1 counts that element's sites, in the structure's order.", "The formation energy is relative to hcp Tl, solid I₂ and solid Br₂.", "Without spin–orbit coupling, the gap in r²SCAN+rVV10 of a halide of Tl or Pb is typically about 10% too narrow.", "With spin–orbit coupling a gap in r²SCAN+rVV10 is usually too narrow, so it needn't be nearer the real one than the gap without."], "structure": {"cell": {"a": 4.763, "b": 6.744, "c": 14.189}, "sites": [["Tl", "2a", 0, 0, 0], ["Tl", "4i", 0, 0, 0.3217], ["I", "2d", 0.5, 0, 0.5], ["Br", "4j", 0.5, 0, 0.1627]], "relaxed_in": "r²SCAN+rVV10", "before_relaxation": {"source": "a calculated one from the Alexandria database", "space_group": "Immm", "cell": {"a": 4.853, "b": 6.903, "c": 14.536}, "sites": [["Tl", "2a", 0, 0, 0], ["Tl", "4i", 0, 0, 0.3233], ["I", "2d", 0.5, 0, 0.5], ["Br", "4j", 0.5, 0, 0.1645]]}}, "values": {"formation_energy_eV_per_atom": -0.842, "energy_above_hull_meV_per_atom": 36, "cohesive_energy_eV_per_atom": 2.75, "band_gap_eV": 2.17, "gap_is_direct": true, "least_direct_gap_eV": 2.17, "density_g_per_cm3": 6.56, "volume_Å3_per_atom": 37.98, "magnetic_order": "none", "formation_energy_with_spin_orbit_eV_per_atom": -0.758, "band_gap_with_spin_orbit_eV": 1.9, "least_direct_gap_with_spin_orbit_eV": 1.9, "dimensions_of_bonding": 3, "is_polar": false, "nearest_neighbours_Å": {"Tl–Br": 3.28, "Tl–I": 3.37}, "neighbours": {"Tl1": "4 Br at 3.32 Å and 2 I at 3.37 Å [TlBr₄I₂ octahedron]", "Tl2": "4 Br (2 at 3.28 and 2 at 3.38 Å) and 2 I at 3.47 Å [TlBr₄I₂ octahedron, angles 87 to 93°]", "I": "6 Tl (2 at 3.37 and 4 at 3.47 Å)", "Br": "6 Tl (2 at 3.28, 2 at 3.32 and 2 at 3.38 Å)"}, "lowest_mixture_of_other_formulas": [{"formula": "TlBr", "space_group": "Pm-3m", "share_of_atoms": 0.667, "formation_energy_eV_per_atom": -0.954, "structure_is_from": "the Materials Project"}, {"formula": "TlI", "space_group": "Cmcm", "share_of_atoms": 0.333, "formation_energy_eV_per_atom": -0.724, "structure_is_from": "the Materials Project"}], "energy_above_that_mixture_meV_per_atom": 36}, "notes_on_the_results": {"notes": ["Through its 2 I and 4 Br, each Tl shares edges with 12 Tl, and corners with 6 Tl (Tl–Br/I–Tl 172 to 180°).", "Another structure of this formula, one built by analogy with a form of K₃IBr₂, in space group P-3m1, lies 6 meV per atom below the crystal. That structure has a formation energy of −0.847 eV per atom and 37.8 Å³ per atom, and is listed with 6 atoms in its primitive cell. On its own mesh of k-points, that structure's gap is 2.4 eV in r²SCAN+rVV10.", "No moments survive from a start with parallel spins.", "The band gap is direct, at the zone-boundary point k = (0.5, 0.5, 0). The conduction bands are as low at the zone-boundary point k = (0, 0.5, 0.5), to within 0.01 eV. Here k is in the reciprocal axes of the conventional cell."], "on_the_method": {"known_error": "On compounds with a large volume per atom in our tests, it missed measured formation enthalpies by 0.06 eV per atom and volumes by 1.7% on average. Its competing phases and elements may have used any of our builds. Put on one zero, their energies agreed within 0.13 meV per atom in nine of ten, but about one magnetic run in fifty ended in another state."}}, "run_times": {"relaxation_and_ground_state": ["The learned potential PET-MAD, first guess at the structure, which DFT may not use (6 atoms): 9 s on 4 vCPUs (Intel Xeon).", "Our DFT code, r²SCAN+rVV10 single point, 2 runs (6 atoms): 6 s (24 k-points) and 11 s (48 k-points, spin-polarised) on 4 vCPUs (Intel Xeon).", "Our DFT code, r²SCAN+rVV10 relaxation (6 atoms, 48 k-points, 6 steps): 26 s on 4 vCPUs (Intel Xeon).", "Our DFT code, r²SCAN+rVV10 relaxation (6 atoms, 200 k-points, 4 steps): 9 s on 16 vCPUs (Intel Xeon).", "Our DFT code, r²SCAN+rVV10 single point with band energies, 2 runs (6 atoms, 48 k-points): 12 s (bands at 34 k-points) and 33 s (bands at 63 k-points) on 4 vCPUs (Intel Xeon).", "Our DFT code, r²SCAN+rVV10+SOC single point with band energies (6 atoms, 24 k-points, bands at 8 k-points): 15 s on 4 vCPUs (Intel Xeon).", "Our DFT code, r²SCAN+rVV10+SOC single point with band energies (6 atoms, 24 k-points, with a search for the band edges over many further k-points): 20 s on 16 vCPUs (Intel Xeon).", "Together these used 15 vCPU-minutes."]}}